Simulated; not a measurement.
{"formula": "BiGaSbO6", "space_group": "P-31c", "property": "electric field gradients and quadrupole couplings", "method": {"name": "r²SCAN", "program": "dft", "known_error": "In our tests on 74 crystals, 83 quadrupole couplings of various elements lay typically 10% from the measured ones, and within 25% four times in five, though small ones can be far off."}, "notes": ["The gradients are for atoms at rest. Vzz is the tensor's principal value of largest size. A coupling is the size of eQVzz/h, for the isotope's tabulated quadrupole moment Q (Stone, IAEA, INDC(NDS)-0833, 2021, and for Bi arXiv:2503.19488). The gradients are calculated with harder PAW data than usual, which can change the gradients at elements other than Bi by about a tenth.", "Spin–orbit coupling is left out, which can move the gradients at and beside Bi and Sb. In our tests it moved some heavy elements' by next to nothing, and Bi's in Bi₂Se₃ by over half.", "The remaining notes are on the crystal's structure and ground state.", "By the formula's charges, its Bi or Sb has a partly filled s shell, so in the real crystal those ions may split into two valences and open a gap. In our tests BaBiO₃, SrBiO₃ and BiO₂ were metals with one Bi site, but had gaps in lower forms with two."], "caution": "Some of these results are doubtful; see the notes after them.", "values": {"sites": {"Bi": {"Vzz_1e21_V_per_m2": -6.18, "asymmetry": 0.0, "Vzz_axis": "along c", "isotope": "209Bi", "quadrupole_coupling_size_MHz": 63.0, "highest_NQR_line_MHz": 10.5}, "Ga": {"Vzz_1e21_V_per_m2": 2.31, "asymmetry": 0.0, "isotope": "69Ga", "quadrupole_coupling_size_MHz": 9.56, "highest_NQR_line_MHz": 4.78}, "Sb": {"Vzz_1e21_V_per_m2": 5.43, "asymmetry": 0.0, "isotope": "121Sb", "quadrupole_coupling_size_MHz": 71.3, "highest_NQR_line_MHz": 21.4}, "O": {"Vzz_1e21_V_per_m2": -11.2, "asymmetry": 0.61, "isotope": "17O", "quadrupole_coupling_size_MHz": 6.96, "highest_NQR_line_MHz": 1.97}}}, "structure": {"cell": {"a": 5.19, "c": 9.471}, "sites": [["Bi", "2b", 0, 0, 0], ["Ga", "2c", "1/3", "2/3", 0.25], ["Sb", "2d", "2/3", "1/3", 0.25], ["O", "12i", 0.0011, 0.3595, 0.1373]], "relaxed_in": "r²SCAN", "starting_structure": "a calculated one from the Alexandria database"}, "ground_state": {"method": "r²SCAN", "program": "dft", "energy_above_hull_meV_per_atom": 72, "magnetic_order": "none"}, "notes_on_the_results": {"notes": ["By Löwdin's projections, Bi's p orbital along the axis of Vzz holds 0.52 electrons, and the two across it 0.49 each on average. These counts move charge from anions to cations, so they compare only between sites with like neighbours, and to about 0.03 electron. In our tests an imbalance of under 0.2 electron followed the gradient poorly.", "At Ga, Sb and O, a coarser mesh of k-points may change the gradient by up to a quarter, or by 0.04 × 10²¹ V/m² where it is small."]}, "run_times": {"this_property": ["r²SCAN single point with electric field gradients, 2 runs (18 atoms, 800 eV cutoff): 27 s (600 k-points) and 32 s (1,008 k-points) on 16 vCPUs (AMD EPYC).", "r²SCAN single point (18 atoms, 600 k-points): 14 s on 16 vCPUs (AMD EPYC).", "Together these used 19 vCPU-minutes."]}}